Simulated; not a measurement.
{"conductor": "Al3Sc (L12)", "boundary": "Σ11 (113)[1-10] symmetric tilt boundary", "disorientation_deg": 50.5, "guest": "Ta in place of Al", "series": ["The resistance that guests add to the Σ11 (113)[1-10] symmetric tilt boundary of Al3Sc (L12)", "The resistance that Ta adds to conductors' grain boundaries"], "method": "Landauer transmission at zero bias between two semi-infinite perfect crystals, from plane-wave PAW DFT in our DFT code, in r²SCAN, PBEsol and LAK (the meta-GGA of Lebeda, Aschebrock and Kümmel), all on one structure. The junction's potential comes from a slab of 156 atoms, with about 15 Å or more of each crystal, k-points that span 38 Å or more, a Gaussian smearing of 0.1 eV and no search for lower electronic states. Each crystal's potential comes from a bulk run of its own. The plane waves fade out smoothly around 330 eV in r²SCAN, 300 eV in PBEsol and 570 eV in LAK. The conductance per area, G, is averaged over the electrons' energies at 300 K, with the atoms at rest, and is summed over 700 inequivalent k-points in r²SCAN, which the program refined. With G₁ and G₂ the perfect crystals' ballistic conductances, the specific resistance is 1/G − (1/G₁ + 1/G₂)/2, a formula that takes the arriving electrons' directions to be randomised. 1 fΩ m² is 10⁻¹⁵ Ω m². Those sizes and methods are of the cell with 1.81 guests per nm². The clean boundary has the same cutoffs, in its own repeat.", "structure_found_by": "The clean boundary is flat, ordered and at 0 K. 1,468 trials on interatomic potentials, ranked by the learned potential PET-MAD, proposed its forms, at the crystal's own composition. r²SCAN relaxed the best in a periodic bicrystal, whose boundaries are about 14 Å apart, and this is the lowest that ended soundly, or the simplest that ties with it. It was then set between two perfect crystals at r²SCAN's lattice, which were held at the offset of that bicrystal's grains, and r²SCAN relaxed the 19 Å between them again, in a slab with about 7 Å or more of each. At 0.9 guests per nm², a learned potential proposed the guest's sites, r²SCAN relaxed 7 of them, and the lowest sound one was taken. Each denser cell starts from that site in a smaller repeat, with no new search, so it needn't be the lowest form at its coverage, and whether it would form wasn't calculated. Every cell was relaxed as a bicrystal with guests at one of its two boundaries, whose grains could part and slide, and then between perfect crystals as the clean one was. The guests are an ordered array, and not a random one. The dilute guest had no moment over 0.1 μB, so no cell has spin.", "tests": "On 15 ordered grain boundaries in 11 conductors, 25 Å of each crystal in the slab changed the resistance by at most 0.5%. Relaxing a region about 10 Å thicker around each of those boundaries changed its resistance by at most 2%. As a second code, SIESTA with TBtrans repeated 200 of our smaller ordered boundaries in PBEsol, on the same structures and by the same formula. Of those, 95 had a guest, and 183 were drawn at random. It gave no result on 2 more. Our DFT code's whole resistance differed from SIESTA's by a median 1.3%, and by at most 20%. In seven null tests, in which the guest was the host's own atom in a shaken supercell, the resistance came within 1.5% of the clean boundary's, and our margin for a real change is twice that. Without the refined run, what the guests add in the main method moved by a median 0.2% of the clean boundary's resistance, and by at most 3%, in 51 cells of 19 cases. A null test at copper's coherent twin was then 3.6% off, so without that run the margin is 7% at a boundary that reflects under a tenth.", "lab_check": "We found no usable measurement of what a known amount of an impurity adds to a boundary's resistance. On elemental metals' clean boundaries this method missed its lab check, as in earlier studies, since real polycrystals resisted up to several times as much.", "the_dilute_site": {"about": "In r²SCAN, PBEsol and RPBE, on r²SCAN's structures, scaled to each method's lattice, at a fixed length and at 0 K. A negative energy favours the boundary over the guest's lowest such site in the bulk. In 20 tests, twice the area moved such an energy by about 0.04 eV on average (3 to 6% of the mean size), and by 0.2 eV at most. The lab check above isn't of these energies.", "sort": "in place of Al", "distance_from_the_boundary's_plane_A": 0.0, "segregation_energy_eV": {"r²SCAN": -0.35, "PBEsol": -0.3, "RPBE": -0.24}}, "by_coverage": [{"guests_per_nm2": 0.9, "guests'_spacing_along_their_rows_and_between_those_A": [10.0, 11.1], "doubts": ["Some of these results are doubtful; see the notes after them."], "results": {"r²SCAN": {"specific_resistance_fOhm_m2": 1.59, "conductance_per_fOhm_m2": 0.2997, "perfect_crystal's_ballistic_conductance_per_fOhm_m2": 0.572, "percent_of_channels_reflected": 47.6, "program's_estimate_of_the_k_sum's_error_in_the_conductance_percent": 0.7}, "PBEsol": {"specific_resistance_fOhm_m2": 1.61, "conductance_per_fOhm_m2": 0.2986, "perfect_crystal's_ballistic_conductance_per_fOhm_m2": 0.574, "percent_of_channels_reflected": 48.0, "program's_estimate_of_the_k_sum's_error_in_the_conductance_percent": 0.7}, "LAK": {"specific_resistance_fOhm_m2": 1.59, "conductance_per_fOhm_m2": 0.2994, "perfect_crystal's_ballistic_conductance_per_fOhm_m2": 0.571, "percent_of_channels_reflected": 47.6, "program's_estimate_of_the_k_sum's_error_in_the_conductance_percent": 0.6}}, "clean_boundary's_specific_resistance_fOhm_m2": {"r²SCAN": 1.74, "PBEsol": 1.71, "LAK": 1.78}, "added_resistance_fOhm_m2": {"r²SCAN": -0.15, "PBEsol": -0.11, "LAK": -0.19}, "added_as_percent_of_the_clean": {"r²SCAN": -9, "PBEsol": -6, "LAK": -11}, "agreement": "All 3 methods with a value have it lower the resistance, by 6% to 11%.", "in_r²SCAN": {"guest's_neighbours_within_1.25_times_its_shortest_bonds_A": {"Al": [2.86, 2.86, 2.86, 2.86, 2.9, 2.9, 2.9, 2.9], "Sc": [2.93, 2.93, 3.04, 3.04]}, "widening_over_the_clean_boundary_A": 0.04, "grains'_slide_from_the_start_A": 0.0, "largest_change_in_a_distance_under_3.5_A_from_the_start_A": 0.01, "guest's_Bader_charge_e": -0.64}, "notes_on_the_results": {"doubts": ["In r²SCAN and PBEsol and LAK this cell or the clean one lacks the second, refined self-consistent run, so their difference is less sure."]}}, {"guests_per_nm2": 1.81, "guests'_spacing_along_their_rows_and_between_those_A": [5.8, 9.6], "doubts": ["Some of these results are doubtful; see the notes after them."], "results": {"r²SCAN": {"specific_resistance_fOhm_m2": 1.76, "conductance_per_fOhm_m2": 0.2852, "perfect_crystal's_ballistic_conductance_per_fOhm_m2": 0.573, "percent_of_channels_reflected": 50.2, "program's_estimate_of_the_k_sum's_error_in_the_conductance_percent": 0.5}, "PBEsol": {"specific_resistance_fOhm_m2": 1.73, "conductance_per_fOhm_m2": 0.2881, "perfect_crystal's_ballistic_conductance_per_fOhm_m2": 0.575, "percent_of_channels_reflected": 49.9, "program's_estimate_of_the_k_sum's_error_in_the_conductance_percent": 0.6}, "LAK": {"specific_resistance_fOhm_m2": 1.78, "conductance_per_fOhm_m2": 0.2832, "perfect_crystal's_ballistic_conductance_per_fOhm_m2": 0.571, "percent_of_channels_reflected": 50.4, "program's_estimate_of_the_k_sum's_error_in_the_conductance_percent": 0.5}}, "clean_boundary's_specific_resistance_fOhm_m2": {"r²SCAN": 1.74, "PBEsol": 1.71, "LAK": 1.78}, "added_resistance_fOhm_m2": {"r²SCAN": 0.02, "PBEsol": 0.02, "LAK": 0.0}, "added_as_percent_of_the_clean": {"r²SCAN": 1, "PBEsol": 1, "LAK": 0}, "agreement": "The change is within our margin of 3% in every method.", "in_r²SCAN": {"guest's_neighbours_within_1.25_times_its_shortest_bonds_A": {"Al": [2.87, 2.87, 2.87, 2.88, 2.92, 2.92, 2.92, 2.92], "Sc": [2.89, 2.89, 3.04, 3.04]}, "widening_over_the_clean_boundary_A": 0.06, "grains'_slide_from_the_start_A": 0.01, "largest_change_in_a_distance_under_3.5_A_from_the_start_A": 0.08, "guest's_Bader_charge_e": -0.64}, "notes_on_the_results": {"doubts": ["In r²SCAN and PBEsol and LAK this cell or the clean one lacks the second, refined self-consistent run, so their difference is less sure."]}}], "the_boundary": {"about": "In r²SCAN, for the clean boundary in the periodic bicrystal. A bond joins unlike atoms within 3.61 Å. An atom is disturbed if its neighbours lie, as a root mean square, over a tenth of the shortest bond from their places in either grain.", "lattice_constants_A": [4.087, 4.087, 4.087], "energy_J_m2": 0.538, "excess_volume_A3_per_A2": 0.29, "repeat's_area_A2": 55.4, "the_boundary's_plane_is": "a mirror", "disturbed_atoms_per_nm2": 21.7, "net_bonds_missing_per_nm2": 7.2, "shortest_distances_A": {"bicrystal": {"Al–Al": 2.71, "Al–Sc": 2.82, "Sc–Sc": 2.94}, "bulk": {"Al–Al": 2.89, "Al–Sc": 2.89, "Sc–Sc": 4.09}}}, "structure_at_1.81_guests_per_nm2": {"guest's_place_among_the_atoms_between_counted_from_0": 31, "repeat_in_the_plane_A": [[5.7793, 0.0, 0.0], [2.8897, 9.584, 0.0]], "lower_crystal": {"fills_the_heights_below_A": 4.46, "vectors_A": [[5.7793, 0.0, 0.0], [2.8897, 9.584, 0.0], [2.8897, 2.6138, 1.2322]], "atoms_A": [["Sc", 4.336, 5.67, 5.076], ["Al", 2.891, 6.106, 7.54], ["Al", 5.781, 6.106, 7.54], ["Al", 4.336, 8.284, 6.308]]}, "atoms_between_A": [["Al", 2.89, 0.874, 5.081], ["Al", 5.782, 0.874, 5.081], ["Al", 7.225, 5.666, 5.088], ["Sc", 4.336, 5.662, 5.079], ["Al", 5.781, 3.485, 6.316], ["Al", 2.89, 3.485, 6.316], ["Al", 4.336, 8.277, 6.316], ["Sc", 7.225, 8.277, 6.315], ["Al", 5.777, 6.097, 7.55], ["Al", 2.894, 6.097, 7.55], ["Al", 4.336, 1.305, 7.551], ["Sc", 1.446, 1.31, 7.555], ["Al", 2.888, 8.706, 8.787], ["Al", 5.783, 8.706, 8.787], ["Sc", 4.336, 3.922, 8.787], ["Al", 1.446, 3.919, 8.819], ["Sc", 7.225, 6.529, 10.001], ["Al", 5.783, 1.744, 10.012], ["Al", 2.889, 1.744, 10.013], ["Al", 4.336, 6.527, 10.036], ["Sc", 4.335, 9.164, 11.234], ["Al", 7.225, 9.059, 11.342], ["Al", 5.751, 4.395, 11.352], ["Al", 2.92, 4.395, 11.352], ["Sc", 4.336, 2.13, 12.407], ["Al", 1.447, 2.15, 12.476], ["Al", 2.954, 6.923, 12.521], ["Al", 5.717, 6.923, 12.521], ["Sc", 1.445, 4.759, 13.872], ["Al", 5.738, 9.533, 13.872], ["Al", 2.931, 9.533, 13.872], ["Ta", 4.335, 4.794, 13.872], ["Al", 5.716, 6.923, 15.223], ["Al", 2.953, 6.923, 15.222], ["Al", 1.444, 2.151, 15.267], ["Sc", 4.333, 2.13, 15.336], ["Al", 2.919, 4.395, 16.392], ["Al", 5.75, 4.395, 16.392], ["Al", 7.224, 9.06, 16.401], ["Sc", 4.334, 9.165, 16.51], ["Al", 4.334, 6.527, 17.708], ["Al", 5.781, 1.745, 17.731], ["Al", 2.887, 1.745, 17.731], ["Sc", 7.224, 6.529, 17.743], ["Al", 1.444, 3.919, 18.925], ["Al", 5.781, 8.707, 18.957], ["Sc", 4.334, 3.922, 18.957], ["Al", 2.887, 8.707, 18.957], ["Sc", 1.444, 1.311, 20.189], ["Al", 4.334, 1.306, 20.193], ["Al", 5.776, 6.098, 20.193], ["Al", 2.893, 6.098, 20.193], ["Al", 5.78, 3.486, 21.427], ["Al", 2.888, 3.486, 21.427], ["Al", 4.334, 8.278, 21.428], ["Sc", 7.224, 8.278, 21.428], ["Al", 2.888, 0.875, 22.663], ["Al", 5.78, 0.875, 22.663], ["Al", 7.224, 5.667, 22.656], ["Sc", 4.334, 5.663, 22.665]], "upper_crystal": {"fills_the_heights_above_A": 23.284, "vectors_A": [[-5.7793, 0.0, 0.0], [-2.8897, -9.584, 0.0], [-2.8897, -2.6138, 1.2322]], "atoms_A": [["Sc", 4.334, 10.899, 20.204], ["Al", 5.779, 10.463, 22.668], ["Al", 2.889, 10.463, 22.668], ["Al", 4.334, 8.285, 21.436]]}}, "run_times": ["r²SCAN relaxation between two leads, in our DFT code (108 atoms): 16 s on one H200.", "r²SCAN relaxation of a bicrystal and its third vector, in our DFT code, 4 runs (88 to 176 atoms): 26 to 113 s each on 32 vCPUs (AMD EPYC, AMD EPYC 9755).", "r²SCAN relaxation between two leads, in our DFT code, 2 runs (108 to 216 atoms): 83 to 175 s each on 32 vCPUs (AMD EPYC).", "r²SCAN transmission in our DFT code, 2 runs (156 to 312 atoms): 103 to 262 s each on one H100.", "PBEsol transmission in our DFT code, 2 runs (156 to 312 atoms): 98 to 233 s each on one H100.", "LAK transmission in our DFT code, 2 runs (156 to 312 atoms): 166 to 542 s each on one H100.", "r²SCAN transmission in our DFT code (156 atoms): 894 s on 32 vCPUs (Intel Xeon).", "PBEsol transmission in our DFT code (156 atoms): 1,244 s on 32 vCPUs (Intel Xeon).", "LAK transmission in our DFT code (156 atoms): 2,196 s on 32 vCPUs (AMD EPYC 9755)."]}